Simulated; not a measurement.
{"formula": "VTe2", "space_group": "P6_3/mmc", "property": "orbital make-up of the electronic states", "method": {"name": "r²SCAN+rVV10, with Löwdin's projections of the states", "program": "our DFT code", "known_error": "In our tests on 61 crystals, our DFT code and VASP agreed within 0.05 eV on a centre and 1 point on a share nine times in ten, but another choice of orbitals often changes a share by 10 to 60% of itself, and typically moves a centre by 0.1 eV, or by 0.3 for an early metal's d and 0.7 for a metal's p."}, "notes": ["Our DFT code projects the states on free atoms' orbitals, made orthogonal by Löwdin's method, and our own script averages over energy, so counts and shares are approximate.", "A shell's centre is the mean energy of the middle 80% of its filled states, over all its element's atoms, and its marks are the means around their 10% and 90% points. Its count includes its share of the bonds, so a formally empty shell has one too.", "Energies are from the Fermi level, and states are counted down to −17 eV. A shell may have gaps between its marks, so its centre is a mean and needn't be a level. Weight in a distant band can pull a mark far out, and the centre too.", "Densities of states are of both spins, and are converged to about 5%, except beside narrow peaks and in dips. Those at the Fermi level are averaged over about 0.1 eV, so beside a steep edge they take in its tail.", "The rest of the states lies in shells that aren't named, such as most elements' outer s, or in no orbital, as between the atoms. Most metals' empty p shells aren't projected on, so their neighbours' counts and shares take in part of that weight.", "These states are calculated without spin–orbit coupling, which would split Te 5p.", "The remaining notes are on the crystal's structure and ground state.", "r²SCAN+rVV10 can give a metal moments that are too large, or that the real one lacks, and can choose the wrong order."], "caution": "The crystal's structure or ground state is in some doubt; see the notes after the results.", "structure": {"cell": {"a": 3.665, "c": 13.235}, "sites": [["V", "2b", 0, 0, 0.25], ["Te", "4f", "1/3", "2/3", 0.1216]], "relaxed_in": "r²SCAN+rVV10", "starting_structure": "a calculated one from the Alexandria database"}, "values": {"filled_shells": {"V 3d": {"electrons_per_atom": 3.9, "centre_eV": -1.79, "lower_mark_eV": -4.5, "upper_mark_eV": -0.6}, "Te 5s": {"electrons_per_atom": 1.9, "centre_eV": -11.28, "lower_mark_eV": -12.4, "upper_mark_eV": -7.8}, "Te 5p": {"electrons_per_atom": 4.3, "centre_eV": -2.94, "lower_mark_eV": -5.0, "upper_mark_eV": -1.0}}, "states_at_the_fermi_level_per_eV_per_atom": 0.36, "mean_states_per_eV_per_atom_in_ranges_from_the_fermi_level": {"−1.5 to 0 eV": 0.82, "−0.3 to 0 eV": 0.23, "0 to 0.3 eV": 0.47, "0 to 1.5 eV": 0.62}, "shares_at_the_fermi_level_percent": {"V 3d": 71, "Te 5p": 25, "Te 5s": 1, "the rest": 3}, "states_at_the_fermi_level_per_eV_per_atom_of_its_element": {"V 3d": 0.76, "Te 5s": 0.006, "Te 5p": 0.13}}, "ground_state": {"method": "r²SCAN+rVV10", "program": "our DFT code", "energy_above_hull_meV_per_atom": 139, "magnetic_order": "antiferromagnetic"}, "notes_on_the_results": {"notes": ["Within 1.5 eV of the Fermi level the density of states, per eV and atom and averaged over about 0.1 eV, is highest (1.44) at −1.10 eV. It stays above half of that from −2.53 to −0.53 eV, which reaches beyond those 1.5 eV. Within 1.5 eV of the Fermi level it is lowest (0.18) at −0.25 eV.", "The remaining notes are on the crystal's structure and ground state.", "The crystal lies 139 meV per atom above another structure of this formula, one built by analogy with a form of MnTe₂, in space group Pa-3.", "Another structure of this formula, one from the Materials Project in space group P-3m1, lies 35 meV per atom below the crystal.", "The V ions lie on a symmetry axis and, by a rough count from the net moment, may have their d level partly filled, and no run started from a Jahn–Teller distortion that alternates from ion to ion. So r²SCAN+rVV10 could have missed a gap that needs such a distortion, or an order of the orbitals or charges."]}, "run_times": {"this_property": ["Our DFT code, r²SCAN+rVV10 single point with density of states (6 atoms, 363 k-points, 2,205-point k-mesh for the density of states, spin-polarised): 35 s on 16 vCPUs (AMD EPYC)."]}}